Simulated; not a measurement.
{"formula": "BaAu2InGe", "space_group": "P4/nmm", "property": "plasma frequency and Fermi velocity", "method": {"name": "r²SCAN", "program": "The DFT code and BoltzTraP2 26.3.1", "known_error": "In our tests on 28 metals, its plasma frequencies missed the measured ones by 13% in the median and were mostly too high, most of all in the magnets Fe and FeSn, at 1.7 and 2.6 times the measured."}, "notes": ["BoltzTraP2 interpolated the bands from 544 irreducible k-points. The sums over the Fermi surface are at 300 K, without spin–orbit coupling. The plasma frequency is Drude's, unscreened. All electrons are taken to have one mean free path λ, which isn't calculated. Correlations that make electrons heavier are left out."], "values": {"plasma_frequency_eV": 4.58, "rms_fermi_velocity_1e5_m_per_s": 6.48, "resistivity_times_mean_free_path_1e-16_ohm_m2": 16.3, "lowest_plasma_frequency_eV": 4.09, "highest_plasma_frequency_eV": 4.81, "resistivity_times_mean_free_path_along_best_axis_1e-16_ohm_m2": 14.2, "resistivity_times_mean_free_path_along_worst_axis_1e-16_ohm_m2": 23.0}, "structure": {"origin_choice": 2, "cell": {"a": 4.678, "c": 11.082}, "sites": [["Ba", "2c", 0.25, 0.25, 0.2338], ["Au", "2a", 0.75, 0.25, 0], ["Au", "2c", 0.25, 0.25, 0.6457], ["In", "2b", 0.75, 0.25, 0.5], ["Ge", "2c", 0.25, 0.25, 0.8803]], "relaxed_in": "r²SCAN", "starting_structure": "a calculated one from the Open Quantum Materials Database"}, "ground_state": {"method": "r²SCAN", "program": "dft", "energy_above_hull_meV_per_atom": 1, "magnetic_order": "none"}, "notes_on_the_results": {"notes": ["The plasma frequency is 4.81 eV in the ab plane and 4.09 along c, with a root mean square of 4.58. On their own k-mesh, these sums have 0.46 states per eV and atom at the Fermi level.", "The resistivity times λ is 14.2 × 10⁻¹⁶ Ω m² in the ab plane and 23.0 along c, with a harmonic mean of 16.3."]}, "run_times": {"this_property": ["r²SCAN single point with band energies (10 atoms, 196 k-points, bands at 40 k-points): 20 s on 4 vCPUs (AMD EPYC).", "r²SCAN single point with band energies, 6 runs (10 atoms, 196 k-points): from 12 s (bands at 92 k-points) to 29 s (bands at 320 k-points) on 16 vCPUs (AMD EPYC), summing to 2.1 min.", "BoltzTraP2, band interpolation and Boltzmann transport, 4 runs (10 atoms, 7 bands): from 6 s (40 irreducible k-points) to 11 s (544 irreducible k-points) on 4 vCPUs (AMD EPYC), summing to 34 s.", "Together these used 38 vCPU-minutes."]}}